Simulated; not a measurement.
{"formula": "TaON", "space_group": "C2/m", "property": "core-level binding energy in X-ray photoemission", "of": {"line": "O 1s"}, "method": {"name": "HSE06 without the valence electrons' spin–orbit coupling, with a core electron taken out of one atom in a supercell of 72 atoms, and the valence electrons relaxed (ΔSCF)", "program": "dft", "known_error": "In our tests without moments, this calculation in HSE06 missed 25 measured lines of B to Ti by 0.45 eV on average, mostly on the low side."}, "notes": ["The hole leaves the supercell charged. The DFT code adds 0.31 eV for its periodic images, with the electrons' permittivity of 6.2 to 7.4 that it gives in r²SCAN.", "Counted from the valence band's top, an energy tells as much of that top as of the atom's charge, and a spectrum that is counted from the Fermi level would lie higher.", "The sites of O are numbered as the structure lists them, and a value without a site is the mean over its atoms.", "The energies are the calculation's own, with no measured line to set their scale. In the supercell, the DFT code's search for a lower state of the electrons was off. Satellites, vibrations and surfaces are left out.", "The remaining notes are on the crystal's structure and ground state.", "A real form can lie above another if it is made at high pressure or temperature. DFT can also misrank two forms, as r²SCAN puts rutile above anatase, and hcp Co above bcc.", "The gap in r²SCAN is typically 20 to 30% too narrow, by our tests."], "values": {"binding_energy_from_the_valence_band_top_eV": 527.47, "binding_energy_from_the_valence_band_top_by_site_eV": {"O1": 527.39, "O2": 527.56}, "counted_from": "the valence band's top"}, "structure": {"cell": {"a": 13.063, "b": 3.857, "c": 6.722, "beta": 107.68}, "sites": [["Ta", "4i", 0.1023, 0, 0.2078], ["Ta", "4i", 0.1885, 0, 0.8049], ["O", "4i", 0.1403, 0, 0.5065], ["O", "4i", 0.3649, 0, 0.7892], ["N", "4i", 0.0543, 0, 0.863], ["N", "4i", 0.2586, 0, 0.1476]], "relaxed_in": "r²SCAN", "starting_structure": "a measured one from the Crystallography Open Database"}, "ground_state": {"method": "r²SCAN", "program": "dft", "energy_above_hull_meV_per_atom": 42, "magnetic_order": "none"}, "notes_on_the_results": {"notes": ["The same calculation in plain r²SCAN gives a mean of 528.67 eV. Part of that difference is the core's own, and alike in all of the element's crystals.", "The remaining notes are on the crystal's structure and ground state.", "The crystal lies 42 meV per atom above another structure of this formula, a measured one (COD 1525454) in space group P2_1/c."]}, "run_times": {"this_property": ["HSE06 single point (12 atoms, 60 k-points): 52 s on 16 vCPUs (Intel Xeon).", "r²SCAN DFPT permittivity and Born charges with their ground state (12 atoms, 135 k-points, 135-point k-mesh for the density and further k-points of its own for the field's response): 13 s on 16 vCPUs (AMD EPYC).", "pydefect, image-charge correction: 2 s on 4 vCPUs (AMD EPYC).", "HSE06 ΔSCF core-level binding energy from a ground state and a spin-polarised core-hole run, 2 runs (72 atoms, 9 k-points): 11 to 23 min each on 32 vCPUs (AMD EPYC).", "r²SCAN single point (12 atoms, 54 k-points): 7 s on 4 vCPUs (Intel Xeon).", "r²SCAN ΔSCF core-level binding energy from a ground state and a spin-polarised core-hole run, 2 runs (72 atoms, 9 k-points): 46 to 50 s each on 16 vCPUs (AMD EPYC).", "Together these used 18 vCPU-hours."]}}